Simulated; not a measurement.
{"formula": "Ca3PdIn3Si2", "space_group": "P-62m", "property": "electric field gradients and quadrupole couplings", "method": {"name": "r²SCAN", "program": "our DFT code", "known_error": "In our tests on 74 crystals, 83 quadrupole couplings of various elements lay typically 10% from the measured ones, and within 25% four times in five, though small ones can be far off."}, "notes": ["The gradients are for atoms at rest. Vzz is the tensor's principal value of largest size. A coupling is the size of eQVzz/h, for the isotope's tabulated quadrupole moment Q (Stone, IAEA, INDC(NDS)-0833, 2021).", "Spin–orbit coupling is left out, which can move the gradients at and beside In. In our tests it moved some heavy elements' by next to nothing, and Bi's in Bi₂Se₃ by over half.", "The gradient at Pd is what is left of large parts that cancel. In our repeats of gradients over 0.3 × 10²¹ V/m² that passed our other checks, our DFT code's and VASP's sizes differed by over a quarter at 3 of 36 sites of Pd and 12 of 55 of Pt."], "caution": "Some of these results are doubtful; see the notes after them.", "structure": {"cell": {"a": 7.279, "c": 4.427}, "sites": [["Ca", "3f", 0.4173, 0, 0], ["Pd", "1a", 0, 0, 0], ["In", "3g", 0.7524, 0, 0.5], ["Si", "2d", "1/3", "2/3", 0.5]], "relaxed_in": "r²SCAN", "starting_structure": "a calculated one from the Alexandria database"}, "values": {"sites": {"Ca": {"Vzz_1e21_V_per_m2": -0.65, "asymmetry": 0.85, "isotope": "43Ca", "quadrupole_coupling_size_MHz": 0.639, "highest_NQR_line_MHz": 0.126}, "Pd": {"Vzz_1e21_V_per_m2": 4.61, "asymmetry": 0.0, "isotope": "105Pd", "quadrupole_coupling_size_MHz": 73.6, "highest_NQR_line_MHz": 22.1}, "In": {"Vzz_1e21_V_per_m2": -8.46, "asymmetry": 0.23, "Vzz_axis": "along c", "isotope": "115In", "quadrupole_coupling_size_MHz": 158, "highest_NQR_line_MHz": 26.2}, "Si": {"Vzz_1e21_V_per_m2": -5.24, "asymmetry": 0.0}}}, "ground_state": {"method": "r²SCAN", "program": "our DFT code", "energy_above_hull_meV_per_atom": 63, "magnetic_order": "none"}, "notes_on_the_results": {"notes": ["By Löwdin's projections, In's p orbital along the axis of Vzz holds 0.90 electrons, and the two across it 0.67 each on average. These counts move charge from anions to cations, so they compare only between sites with like neighbours, and to about 0.03 electron. In our tests such counts followed large changes of a gradient, but not always those of about 10%.", "At Ca, Pd and Si, a coarser mesh of k-points may change the gradient by up to a quarter, or by 0.04 × 10²¹ V/m² where it is small.", "Where the asymmetry is near 1, Vzz's sign and axis say little."]}, "run_times": {"this_property": ["Our DFT code, r²SCAN single point with electric field gradients (9 atoms, 2,299 k-points): 16 s on 16 vCPUs (AMD EPYC).", "Our DFT code, r²SCAN single point with electric field gradients (9 atoms, 1,215 k-points): 34 s on 4 vCPUs (AMD EPYC).", "Our DFT code, r²SCAN single point (9 atoms, 539 k-points): 29 s on 4 vCPUs (AMD EPYC).", "Together these used 8.5 vCPU-minutes."]}}